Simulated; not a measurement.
{"formula": "Li3InBr6", "space_group": "C2/c", "property": "spin–orbit splittings at the band edges", "method": {"name": "r²SCAN with spin–orbit coupling", "program": "dft", "known_error": "In our tests on 11 semiconductors with no atom heavier than tellurium, r²SCAN's split-off energies were typically 5% under the measured ones (in Carrier and Wei, arXiv:cond-mat/0403409), while its gaps are usually too narrow, and its spin splittings have had only one test against measurement (Sakano et al., arXiv:1205.3005)."}, "notes": ["The bands, and so the gap, were made self-consistent with spin–orbit coupling, with no atom moved.", "The crystal has an inversion, which with time reversal keeps every level twofold, so no band's spins are split.", "The remaining notes are on the crystal's structure and ground state.", "The gap of a halide in r²SCAN+rVV10 is typically 25 to 35% too narrow, by our tests."], "values": {"r²SCAN_gap_without_the_coupling_eV": 3.28, "r²SCAN_gap_with_the_coupling_eV": 3.21, "valence_top_at": "Γ", "conduction_bottom_at": "Γ", "valence_spin_splitting_meV": 0, "valence_spin_splitting_coefficient_α_eV_Å": 0, "conduction_spin_splitting_meV": 0, "conduction_spin_splitting_coefficient_α_eV_Å": 0}, "structure": {"cell": {"a": 6.699, "b": 11.599, "c": 12.857, "beta": 100.45}, "sites": [["Li", "4e", 0, 0.5905, 0.25], ["Li", "8f", 0.2395, 0.4202, 0.4995], ["In", "4c", 0.25, 0.25, 0], ["Br", "8f", 0.1193, 0.2525, 0.6204], ["Br", "8f", 0.1278, 0.4162, 0.1232], ["Br", "8f", 0.1336, 0.0852, 0.1219]], "relaxed_in": "r²SCAN+rVV10", "starting_structure": "a calculated one from the Materials Project"}, "ground_state": {"method": "r²SCAN+rVV10", "program": "dft", "energy_above_hull_meV_per_atom": 3, "magnetic_order": "none"}, "notes_on_the_results": {"notes": ["Without the coupling, neither edge is a threefold level that lies clear of the other bands, so no split-off energy is given."]}, "run_times": {"this_property": ["r²SCAN single point (20 atoms, 24 k-points): 20 s on 4 vCPUs (Intel Xeon).", "r²SCAN single point (20 atoms, 108 k-points): 7 s on 16 vCPUs (AMD EPYC).", "r²SCAN single point with band energies, 2 runs (20 atoms, 24 k-points): 7 s (bands at 55 k-points) and 7 s (bands at 27 k-points) on 16 vCPUs.", "r²SCAN+SOC single point with band energies (20 atoms, 24 k-points, with a search for the band edges over many further k-points): 18 s on 16 vCPUs (AMD EPYC).", "Together these used 12 vCPU-minutes."]}}